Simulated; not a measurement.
{"formula": "BiSc5Se4", "space_group": "Immm", "property": "relaxed structure and formation energy", "method": {"name": "r²SCAN", "program": "dft", "known_error": "On compounds other than oxides and halides in our tests, it missed measured formation enthalpies by 0.06 eV per atom and volumes by 1.6% on average. Its competing phases and elements may have used any of our builds. Put on one zero, their energies agreed within 0.13 meV per atom in nine of ten, but about one magnetic run in fifty ended in another state."}, "notes": ["A learned potential took the relaxation's first steps, and DFT finished it. No distortion of lower symmetry was looked for, except any that an order of spins or orbitals brings, so the crystal may be unstable against one.", "The values with spin–orbit coupling rest on a further run, with no atom moved. All the others leave it out.", "The hull is built from a list of measured and predicted phases of these elements, in the same method. Most of those were relaxed by a learned potential and then loosely by DFT, which in a few left the potential's cell as it was.", "In our tests the cohesive energies of 22 transition metals missed by 0.4 eV per atom on average, and a compound carries its elements' errors in proportion.", "Without spin–orbit coupling, which lowers free atoms of Tl, Pb, Bi and Po, the cohesive energy is too high.", "The states at the Fermi level are averaged over about 0.1 eV.", "A label such as Sc1 counts that element's sites, in the structure's order.", "Our list of phases has no other structure of this formula, so none was compared."], "values": {"formation_energy_eV_per_atom": -1.576, "energy_above_hull_meV_per_atom": 63, "cohesive_energy_eV_per_atom": 4.83, "band_gap_eV": 0.0, "states_at_fermi_level_per_eV_per_atom": 0.58, "unenhanced_sommerfeld_coefficient_mJ_per_K2_per_mol_of_atoms": 1.37, "density_g_per_cm3": 5.73, "volume_Å3_per_atom": 21.72, "magnetic_order": "none", "formation_energy_with_spin_orbit_eV_per_atom": -1.57, "band_gap_with_spin_orbit_eV": 0.0, "states_at_fermi_level_with_spin_orbit_per_eV_per_atom": 0.58, "dimensions_of_bonding": 3, "is_polar": false, "nearest_neighbours_Å": {"Sc–Se": 2.7, "Bi–Sc": 2.8}, "neighbours": {"Bi": "6 Sc (2 at 2.80 and 4 at 2.94 Å) [octahedron, angles 84 to 96°]", "Sc1": "4 Se at 2.80 Å and 2 Bi at 2.80 Å", "Sc2": "4 Se (2 at 2.70 and 2 at 2.81 Å) and 2 Bi at 2.94 Å [ScSe₄, with angles of 93, 94 and 172°]", "Sc3": "6 Se (2 at 2.73, 2 at 2.76 and 2 at 2.80 Å) [ScSe₆ octahedron]", "Se1": "6 Sc (2 at 2.70, 2 at 2.73 and 2 at 2.80 Å)", "Se2": "6 Sc (2 at 2.76, 2 at 2.80 and 2 at 2.81 Å)"}, "shortest_distances_of_other_pairs_Å": {"Sc–Sc": 3.74, "Bi–Bi": 3.94}, "lowest_mixture_of_other_formulas": [{"formula": "ScSe", "space_group": "P6_3/mmc", "share_of_atoms": 0.8, "formation_energy_eV_per_atom": -1.836, "structure_is_by_analogy": true}, {"formula": "ScBi", "space_group": "P6_3/mmc", "share_of_atoms": 0.2, "formation_energy_eV_per_atom": -0.85, "structure_is_from": "our own calculations"}], "energy_above_that_mixture_meV_per_atom": 63}, "structure": {"cell": {"a": 3.942, "b": 5.602, "c": 19.67}, "sites": [["Bi", "2a", 0, 0, 0], ["Sc", "2d", 0.5, 0, 0.5], ["Sc", "4j", 0.5, 0, 0.1108], ["Sc", "4j", 0.5, 0, 0.301], ["Se", "4i", 0, 0, 0.2047], ["Se", "4i", 0, 0, 0.3991]], "relaxed_in": "r²SCAN", "before_relaxation": {"source": "a calculated one from the Alexandria database", "space_group": "Immm", "cell": {"a": 3.942, "b": 5.611, "c": 19.811}, "sites": [["Bi", "2a", 0, 0, 0], ["Sc", "2d", 0.5, 0, 0.5], ["Sc", "4j", 0.5, 0, 0.1112], ["Sc", "4j", 0.5, 0, 0.3017], ["Se", "4i", 0, 0, 0.2052], ["Se", "4i", 0, 0, 0.3993]]}}, "notes_on_the_results": {"notes": ["Through its 4 Se, Sc1 shares edges with 4 Sc, and corners with 12 Sc (Sc–Se–Sc 93 to 179°). Through its 4 Se, Sc2 shares edges with 5 Sc, and corners with 10 Sc (Sc–Se–Sc 93 to 179°). Through its 6 Se, Sc3 shares edges with 12 Sc, and corners with 6 Sc (Sc–Se–Sc 175 to 179°). That count leaves out Bi.", "The formation energy is relative to rhombohedral Bi, hcp Sc (ferromagnetic in r²SCAN, unlike the real metal; the moments lower that metal by about 40 meV per Sc atom) and trigonal Se.", "The ScSe in the mixture lies 33 meV per atom below a measured form, which is in space group Fm-3m (COD 1537916).", "No lower state came from starting with parallel or opposed spins."]}, "run_times": {"relaxation_and_ground_state": ["The learned potential PET-MAD, first guess at the structure, which DFT may not use (10 atoms): 15 s on 4 vCPUs (AMD EPYC).", "r²SCAN single point, 10 runs (10 atoms): from 13 s (200 k-points, light settings) to 33 s (200 k-points, spin-polarised, light settings) on 4 vCPUs (AMD EPYC), summing to 3.5 min.", "r²SCAN single point, 3 runs (20 atoms, 100 k-points, spin-polarised, light settings): 18 to 24 s each on 16 vCPUs (AMD EPYC), summing to 62 s.", "r²SCAN relaxation (10 atoms, 240 k-points, 4 steps): 9 s on 16 vCPUs (AMD EPYC).", "r²SCAN single point with band energies (10 atoms, 240 k-points, bands at 176 k-points): 19 s on 16 vCPUs (AMD EPYC).", "r²SCAN single point with density of states (10 atoms, 135 k-points, 1,080-point k-mesh for the density of states): 9 s on 16 vCPUs (AMD EPYC).", "r²SCAN+SOC single point with density of states (10 atoms, 135 k-points, 1,080-point k-mesh for the density of states): 62 s on 16 vCPUs (Intel Xeon).", "Together these used 58 vCPU-minutes."]}}